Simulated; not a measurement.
{"formula": "CaVSi4O11", "space_group": "Pna2_1", "property": "dielectric response", "method": {"name": "r²SCAN+U (U = 1 eV on V) finite displacements for the vibrations and the Born charges, by forces and Berry phases, and HSE06 perturbation theory for the electronic permittivity, at 0 K, in its magnetic order", "program": "dft", "known_error": "In our tests of this method on magnetic insulators in which HSE06 gave a value, most of them with a U, the electronic permittivity was typically 5% from the measured one (12 crystals, whose mean errors reached 10%), and the static one typically 7% (15, many measured at room temperature, whose mean errors reached 21%)."}, "notes": ["Perturbation theory here doesn't take r²SCAN with spin, so the electronic permittivity is HSE06's, on the same structure.", "The indices and the reflectance, at normal incidence, hold well below the gap and above the vibrations, and the polarisability is by Clausius and Mossotti's relation. A single permittivity is a mean over directions, and the single index and the reflectance follow from the mean electronic permittivity. The principal indices are listed lowest first, and the birefringence is their spread.", "Tensors have x along a and y in the plane of a and b, and a Born tensor is that of the atom at its site's listed position, with a row for each direction of the field. An element's sites are numbered in the structure's order.", "The listed frequencies are harmonic, at Γ and transverse, with each degenerate set given once. Stability away from Γ wasn't calculated.", "The static permittivity is for a cell that keeps its shape, so it leaves out any part from a piezoelectric strain.", "The remaining notes are on the crystal's structure and ground state.", "r²SCAN+U can choose the wrong magnetic order, or give one to a crystal that really has none.", "A U can give moments to a compound with one d electron that really has none, as it does the metal SrVO₃, and VO₂, whose ions really pair."], "caution": "The crystal's structure or ground state is in some doubt; see the notes after the results.", "values": {"static_permittivity": 4.57, "electronic_permittivity": 2.29, "ionic_permittivity": 2.28, "refractive_index": 1.51, "principal_refractive_indices": [1.506, 1.51, 1.523], "birefringence": 0.018, "reflectance_below_the_gap": 0.042, "electronic_polarisability_Å3_per_formula_unit": 18.7, "static_permittivity_tensor": [[4.48, 0, 0], [0, 4.48, 0], [0, 0, 4.76]], "electronic_permittivity_tensor": [[2.27, 0, 0], [0, 2.28, 0], [0, 0, 2.32]], "born_charges_e": [{"site": "Ca", "mean": 2.3, "tensor": [[2.17, 0.33, 0.06], [0.35, 2.28, 0.03], [0.05, 0.04, 2.45]]}, {"site": "V", "mean": 2.85, "tensor": [[2.57, -0.11, -0.38], [-0.3, 3.1, -0.18], [-0.38, -0.17, 2.87]]}, {"site": "Si1", "mean": 3.15, "tensor": [[3.33, 0.24, -0.27], [0.04, 3.06, -0.11], [-0.27, 0.17, 3.06]]}, {"site": "Si2", "mean": 3.2, "tensor": [[3.24, 0.36, 0.24], [-0.01, 3.17, 0.12], [0.11, 0, 3.18]]}, {"site": "Si3", "mean": 3.24, "tensor": [[3.34, 0.32, -0.24], [0.87, 2.96, -0.43], [0.06, -0.02, 3.44]]}, {"site": "Si4", "mean": 3.2, "tensor": [[3.39, 0.41, 0.19], [0.81, 2.85, 0.46], [-0.05, 0.27, 3.35]]}, {"site": "O1", "mean": -1.69, "tensor": [[-1.29, -0.11, -0.22], [0.05, -2.6, -0.05], [-0.31, -0.12, -1.19]]}, {"site": "O2", "mean": -1.78, "tensor": [[-1.38, 0.3, 0.06], [0.36, -1.33, 0.02], [0.06, -0.02, -2.62]]}, {"site": "O3", "mean": -1.69, "tensor": [[-1.22, 0.15, 0.18], [0.28, -2.27, 0.37], [0.22, 0.49, -1.58]]}, {"site": "O4", "mean": -1.71, "tensor": [[-2.32, -0.53, 0.8], [-0.71, -1.41, 0.47], [0.71, 0.31, -1.42]]}, {"site": "O5", "mean": -1.0, "tensor": [[-0.69, -0.14, -0.26], [-0.11, -0.71, -0.23], [-0.31, -0.24, -1.61]]}, {"site": "O6", "mean": -1.7, "tensor": [[-2.34, -0.5, -0.81], [-0.67, -1.36, -0.44], [-0.72, -0.27, -1.39]]}, {"site": "O7", "mean": -1.62, "tensor": [[-2.06, -0.23, -0.48], [-0.08, -1.38, -0.33], [-0.56, -0.46, -1.4]]}, {"site": "O8", "mean": -1.68, "tensor": [[-1.97, 0.63, -0.2], [0.69, -1.87, -0.25], [-0.31, -0.25, -1.19]]}, {"site": "O9", "mean": -1.64, "tensor": [[-2.06, -0.25, 0.46], [-0.06, -1.41, 0.37], [0.59, 0.42, -1.47]]}, {"site": "O10", "mean": -1.73, "tensor": [[-1.61, 0.65, 0.42], [0.77, -2.02, -0.01], [0.59, -0.08, -1.55]]}, {"site": "O11", "mean": -1.7, "tensor": [[-1.1, -0.27, 0.07], [-0.32, -1.06, -0.04], [0.02, -0.1, -2.93]]}], "infrared_active_frequencies_cm-1": [43, 47, 54, 62, 72, 90, 98, 99, 107, 117, 120, 124, 131, 133, 143, 149, 150, 156, 157, 166, 168, 170, 176, 179, 183, 185, 192, 193, 199, 201, 205, 211, 213, 223, 230, 239, 244, 251, 252, 253, 262, 269, 273, 280, 281, 291, 291, 300, 303, 306, 313, 314, 315, 322, 324, 324, 327, 330, 334, 338, 341, 344, 348, 358, 363, 371, 375, 380, 387, 388, 390, 396, 405, 414, 415, 422, 431, 439, 445, 446, 448, 455, 457, 464, 466, 468, 485, 491, 496, 502, 523, 525, 538, 543, 545, 553, 569, 577, 603, 648, 654, 654, 662, 675, 695, 702, 706, 712, 739, 773, 775, 778, 804, 805, 815, 815, 820, 935, 936, 940, 951, 958, 964, 968, 973, 994, 994, 1011, 1015, 1024, 1025, 1026, 1026, 1027, 1028, 1036, 1047, 1069, 1071, 1078, 1079, 1085, 1092, 1093, 1111, 1122, 1130, 1134, 1139, 1149], "permittivity_that_each_adds": [0.08, 0.05, 0.02, 0.01, 0.01, 0.03, 0.06, 0.02, 0.02, 0.0, 0.0, 0.0, 0.0, 0.0, 0.01, 0.0, 0.0, 0.09, 0.05, 0.0, 0.03, 0.01, 0.01, 0.03, 0.0, 0.0, 0.03, 0.0, 0.02, 0.05, 0.0, 0.02, 0.02, 0.01, 0.0, 0.01, 0.03, 0.02, 0.02, 0.0, 0.0, 0.0, 0.0, 0.03, 0.0, 0.01, 0.0, 0.0, 0.0, 0.0, 0.0, 0.01, 0.0, 0.0, 0.0, 0.0, 0.0, 0.0, 0.0, 0.01, 0.0, 0.01, 0.0, 0.03, 0.03, 0.0, 0.0, 0.07, 0.01, 0.0, 0.0, 0.02, 0.01, 0.01, 0.0, 0.01, 0.01, 0.08, 0.0, 0.0, 0.03, 0.08, 0.11, 0.0, 0.08, 0.12, 0.0, 0.0, 0.0, 0.0, 0.0, 0.0, 0.0, 0.01, 0.02, 0.01, 0.0, 0.03, 0.04, 0.0, 0.0, 0.0, 0.0, 0.01, 0.0, 0.01, 0.0, 0.0, 0.0, 0.0, 0.0, 0.01, 0.0, 0.0, 0.0, 0.0, 0.0, 0.0, 0.07, 0.0, 0.0, 0.04, 0.07, 0.01, 0.07, 0.02, 0.01, 0.02, 0.02, 0.0, 0.09, 0.0, 0.0, 0.02, 0.02, 0.0, 0.03, 0.0, 0.0, 0.02, 0.0, 0.0, 0.0, 0.0, 0.0, 0.01, 0.01, 0.0, 0.0, 0.0], "other_optical_frequencies_cm-1": [75, 92, 113, 115, 145, 157, 168, 181, 195, 205, 216, 217, 230, 238, 253, 265, 294, 310, 315, 328, 329, 339, 356, 365, 392, 407, 433, 454, 471, 483, 517, 530, 537, 566, 636, 703, 710, 732, 784, 820, 934, 955, 981, 999, 1032, 1035, 1084, 1104, 1112, 1138, 1147], "highest_polar_longitudinal_frequency_cm-1": 1163}, "structure": {"cell": {"a": 9.527, "b": 12.162, "c": 8.983}, "sites": [["Ca", "4a", 0.2186, 0.0866, 0.0008], ["V", "4a", 0.0284, 0.0131, 0.302], ["Si", "4a", 0.0173, 0.7392, 0.6729], ["Si", "4a", 0.0247, 0.7417, 0.336], ["Si", "4a", 0.2322, 0.3366, 0.6748], ["Si", "4a", 0.2413, 0.3353, 0.3348], ["O", "4a", 0.041, 0.1381, 0.8423], ["O", "4a", 0.0583, 0.6924, 0.5049], ["O", "4a", 0.048, 0.1401, 0.1641], ["O", "4a", 0.0811, 0.3445, 0.7587], ["O", "4a", 0.093, 0.0492, 0.4567], ["O", "4a", 0.094, 0.3461, 0.2437], ["O", "4a", 0.1665, 0.736, 0.7597], ["O", "4a", 0.1757, 0.9499, 0.8307], ["O", "4a", 0.1783, 0.7392, 0.2581], ["O", "4a", 0.1876, 0.9527, 0.1805], ["O", "4a", 0.2025, 0.3019, 0.5042]], "relaxed_in": "r²SCAN+U (U = 1 eV on V)", "starting_structure": "a calculated one from the Materials Project"}, "ground_state": {"method": "r²SCAN+U", "program": "dft", "energy_above_hull_meV_per_atom": 59, "magnetic_order": "antiferromagnetic", "kind_of_order_is_decided_in_this_method": false}, "notes_on_the_results": {"notes": ["Of the 2.28 that the ions add to the mean permittivity, 0.12 comes from the vibration at 468 cm⁻¹ (kinetic energy 66% O and 25% Si). The lowest vibration that adds 0.1 or more is at 457 cm⁻¹ (74% O and 22% Si), and adds 0.11. The polar vibrations' mean frequency, weighted by what each adds and taken over inverse squares, is 184 cm⁻¹. That leaves out those under 47 cm⁻¹, which together add only 0.08.", "The lowest optical vibration's kinetic energy is 60% O, 21% Si and 14% V, and the highest one's 78% O and 21% Si.", "For comparison, the crystal was relaxed again and calculated wholly in PBEsol, with a U of 2.4 eV on V. Its volume there is 0.4% larger. Its gap on the k-mesh is then 3.09 eV. That gives a mean electronic permittivity of 2.46 and a static one of 4.80, with the lowest vibration at 42 cm⁻¹. That relaxation, and any run in PBEsol with phonons or Berry phases, count in this record's times, but not in its values.", "The remaining notes are on the crystal's structure and ground state.", "The magnetic order is undecided, since the lowest states are too close to rank with confidence.", "The gap depends on the order: in r²SCAN+U and on the same k-points, another state, with a net moment of 1.0 μB per formula unit, has a gap that is 0.07 eV narrower."]}, "run_times": {"this_property": ["r²SCAN+U finite-difference Γ-point phonons with their ground state (68 atoms, 12 k-points, spin-polarised): 2.5 h on 16 vCPUs (Intel Xeon).", "r²SCAN+U single point with Berry-phase polarisation, 103 runs (68 atoms, 18 k-points, spin-polarised): 32 s to 2.0 min each on 16 vCPUs, summing to 2.1 h.", "HSE06 single point (68 atoms, 4 k-points, spin-polarised): 32 min on 16 vCPUs (Intel Xeon).", "HSE06 DFPT permittivity and Born charges with their ground state (68 atoms, 4 k-points, further k-points of its own for the field's response, spin-polarised): 29 min on 32 vCPUs (Intel Xeon).", "PBEsol+U single point, 3 runs (68 atoms, spin-polarised): from 20 s (12 k-points) to 70 s (36 k-points) on 16 vCPUs (Intel Xeon), summing to 1.9 min.", "PBEsol+U search for the lowest filling of the orbitals (68 atoms, 4 k-points, spin-polarised, light settings): 2.6 min on 4 vCPUs (Intel Xeon).", "PBEsol+U relaxation (68 atoms, 12 k-points, spin-polarised, 7 steps): 58 s on 16 vCPUs (Intel Xeon).", "PBEsol+U single point with band energies, 2 runs (68 atoms, 36 k-points, spin-polarised): 2.9 min (bands at 46 k-points) and 4.0 min (bands at 61 k-points) on 16 vCPUs (Intel Xeon).", "PBEsol+U DFPT Γ-point phonons, permittivity and Born charges with their ground state (68 atoms, 12 k-points, further k-points of its own for the field's response, spin-polarised): 39 min on 16 vCPUs (Intel Xeon).", "Together these used 110 vCPU-hours."]}}